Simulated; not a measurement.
{"formula": "Ca3Ga3NbSi2O14", "space_group": "P321", "property": "large polarons", "method": {"name": "r²SCAN, by Fröhlich's model and Feynman's solution of it, from the band masses, the Born charges and the vibrations at Γ", "program": "dft", "known_error": "In our tests on six simple semiconductors and halides, the electrons' coupling lay within 20% of the value that follows from measurements in five (listed by Devreese, arXiv:cond-mat/0004497) and was half of it in CuCl (whose measured phonon we took from memory), and holes, edges of d or f bands and compounds of Pb, Bi or Po weren't tested."}, "notes": ["Masses are in electron masses, at the polar phonons' energy from each band edge, and α is the Fröhlich coupling. The model leaves out short-range forces, which can trap a carrier whatever its α.", "Here k is in the reciprocal vectors of the cell that is given.", "The remaining notes are on the crystal's structure and ground state.", "In a wide-gap oxide of Ti, V, Nb, Ta, Mo or W, the gap in r²SCAN is typically 0 to 15% below the measured edge of absorption, by our tests."], "values": {"electron_frohlich_coupling": 6.89, "electron_polaron_binding_meV": null, "electron_polaron_mass_m_e": null, "hole_frohlich_coupling": null, "hole_polaron_binding_meV": null, "hole_polaron_mass_m_e": null, "mean_longitudinal_polar_phonon_meV": 49}, "structure": {"cell": {"a": 8.097, "c": 4.98}, "sites": [["Ca", "3e", 0.4236, 0, 0], ["Ga", "3f", 0.7455, 0, 0.5], ["Nb", "1a", 0, 0, 0], ["Si", "2d", "1/3", "2/3", 0.4488], ["O", "2d", "1/3", "2/3", 0.7695], ["O", "6g", 0.0833, 0.225, 0.763], ["O", "6g", 0.1553, 0.6792, 0.3097]], "relaxed_in": "r²SCAN", "starting_structure": "a calculated one from the Materials Project"}, "ground_state": {"method": "r²SCAN", "program": "dft", "energy_above_hull_meV_per_atom": 10, "magnetic_order": "none"}, "notes_on_the_results": {"notes": ["ε∞ is 3.36 and ε₀ is 25.0, and 1/ε∞ − 1/ε₀, as a mean over directions, is 0.257. The longitudinal polar modes that screen most lie between 13 and 119 meV. One mean stands for them only roughly.", "Electrons, at Γ: the conductivity mass is 1.7, and α uses ⟨√m⟩² = 2.2. Summed over the polar modes, α is 6.89, and with a mean phonon of 49 meV the length √(ħ/2mω) is 5.9 Å. The polaron is bound by 391 meV, and its mass is 46. With the band's anisotropy, the coupling adds to the polaron's mass, to first order, as α = 10.14 would in a round band. By direction and band, the masses run from about 0.61 to 6.9 or more, so one mass stands for them only roughly. The polaron's binding and mass count as no value, since so strongly coupled a carrier may well trap itself and hop, which a large polaron's model doesn't describe.", "Holes, at a point near k = (0, 0, 0.33): the conductivity mass is 7.6, and α uses ⟨√m⟩² = 6.3. Summed over the polar modes, α is 11.70, and with a mean phonon of 49 meV the length √(ħ/2mω) is 3.5 Å. The polaron is bound by 845 meV, and its mass is 1900. The polaron's binding and mass are unsure, since so strongly coupled a carrier may well trap itself and hop, which a large polaron's model doesn't describe. Many carriers would lie further from the edge than the band was followed, so the conductivity mass and the polaron's mass are rough. None of these numbers for the holes counts as a value, since in r²SCAN another valley at a point near k = (0.42, 0, 0.47), or a flat stretch of the band, lies within 0.05 eV of their edge, and the model leaves that out.", "Each band within 0.12 eV of an edge is calculated out to 0.4 Å⁻¹ from it, and interpolated smoothly between the calculated directions. The conductivity mass is from the carriers' mean squared speed in those bands, by Boltzmann's weights. Their kT is set to two fifths of the phonons' energy, so that a parabolic band's current would be carried at that energy.", "For the coupling and the range of masses, a band is taken as a parabola in each direction, which understates α and the polaron's mass where it flattens further out. Where it doesn't reach the phonons' energy, the parabola is fitted where it comes nearest to that, and is rough. In the coupling, a split-off band counts by its Boltzmann factor at 300 K, or is left out if it's over 0.04 eV away and flat in some direction. A polaron's mass is the conductivity mass times the factor that Feynman's whole solution gives for the ellipsoid that best fits its band."]}, "run_times": {"this_property": ["r²SCAN DFPT Γ-point phonons, permittivity and Born charges with their ground state (23 atoms, 36 k-points, further k-points of its own for the field's response): 6.0 min on 4 vCPUs (Intel Xeon Platinum 8488C).", "r²SCAN single point with band energies, 5 runs (23 atoms, 36 k-points): from 12 s (bands at 56 k-points) to 31 s (bands at 49 k-points) on 16 vCPUs, summing to 1.9 min.", "r²SCAN single point with band energies (23 atoms, 36 k-points, bands at 1 k-point): 25 s on 4 vCPUs (Intel Xeon).", "Together these used 56 vCPU-minutes."]}}